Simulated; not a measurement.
{"formula": "CuAu", "space_group": "P4/mmm", "property": "optical response and colour of a metal", "method": {"name": "r²SCAN", "program": "dft", "known_error": "In our tests on 21 metals, its reflectance near 633 nm missed the measured one by 4 percentage points in the median, but by 19 to 28 in copper, TiN and AuAl₂, and in an earlier test by 38 in VN."}, "notes": ["The spectrum is that of independent particles, without local fields or spin–orbit coupling. The free electrons' damping isn't calculated, but taken as 0.1 eV. The transitions between bands are smeared by 0.1 eV, and their lifetimes, which would smooth peaks and dips, are left out.", "A reflectance is a flat surface's at normal incidence, and the colour is that of its mirror reflection in daylight. They and ε are means over polarisations. The film is free-standing and has that mean ε, and the sunlight is AM1.5G. The sphere is far smaller than the wavelength, and a value for a range is a mean over photon energy.", "r²SCAN puts the filled d bands of Cu and Au too high, so any transitions from them begin too low, in a true metal by some tenths of an eV.", "The lowest plasmon is taken as the first energy at which ε₁ rises through zero with an ε₂ under 2, or under 5 if that zero is sharp."], "structure": {"cell": {"a": 2.864, "c": 3.543}, "sites": [["Cu", "1a", 0, 0, 0], ["Au", "1d", 0.5, 0.5, 0.5]], "relaxed_in": "r²SCAN", "starting_structure": "a measured one from the Crystallography Open Database"}, "values": {"unscreened_plasma_energy_of_free_electrons_eV": 8.78, "least_unscreened_plasma_energy_over_polarisations_eV": 8.53, "polarisation_of_plasmon_and_onset": "none, as they are those of the mean ε", "lowest_plasmon_eV": null, "interband_onset_eV": null, "reflectance_percent": {"450 nm": 51, "550 nm": 63, "633 nm": 71, "650 nm": 74}, "permittivity_at_633_nm": {"ε1": -9.8, "ε2": 7.6}, "interband_ε2": {"0.5 eV": 13, "0.75 eV": 11, "1 eV": 5.2, "1.25 eV": 2.5, "1.5 eV": 1.9, "2 eV": 7.0, "3 eV": 7.1, "5 eV": 4.7}, "plasmonic_quality_−ε1/ε2_at_633_nm": 1.3, "colour_CIELAB": {"L*": 84, "a*": 1, "b*": 11, "C*": 11}, "sunlight_absorbed_by_an_opaque_piece_percent": 21, "daylight_through_a_10_nm_film_percent": 42, "width_of_hyperbolic_range_eV": 0.0, "absorption_of_a_small_sphere_in_water_um2_per_um3": {"400 to 700 nm": 30, "700 to 1350 nm": 1.5}, "mean_interband_ε2_from_800_to_2500_nm": 6.4}, "ground_state": {"method": "r²SCAN", "program": "dft", "energy_above_hull_meV_per_atom": 0, "magnetic_order": "none"}, "notes_on_the_results": {"notes": ["The free electrons' plasma energy is 8.78 eV (8.9 across c and 8.5 along c). The mean ε₁ first rises through zero at 6.24 eV, but with an ε₂ of 4.1 that is too damped to count as a plasmon. With such a loss a zero counts only if its width is under a fifth of its energy, and this one's is more than that energy. The mean ε has no plasmon up to 20 eV.", "Up to 8 eV, the mean ε₂ of the transitions between bands has a local peak of 8.2 at 3.5 eV. It is already over 1 at 0.3 eV, the lowest energy that is looked at, so no onset is given.", "At 633 nm, depending on the polarisation, it reflects 72% across c and 69% along c, a contrast of 3 points.", "The absorption of a small sphere of it in water has no strong, clear peak between 0.5 and 5 eV, but rises to 83 μm² per μm³ by 5 eV. The sphere's plasmon needs ε₁ near −3.5 and a small ε₂.", "From 5.31 eV to 6.75 eV, ε₁ is negative for one polarisation and positive for another. But to count as hyperbolic it has to be larger in size than ε₂ in both, and no such range is 0.05 eV wide. Within that stretch it comes nearest at 5.97 eV, where ε is −0.40 + 4.3i across c and 0.39 + 4.2i along c."]}, "run_times": {"this_property": ["r²SCAN single point with independent-particle optics (2 atoms, 1,936 k-points, 10 empty bands): 2.9 min on 4 vCPUs (AMD EPYC)."]}}